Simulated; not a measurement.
{"material": "amorphous SiO₂/largely crystalline HfO₂ with an oxide layer of 75% Sr and 25% Ca", "family": "dipole layers between amorphous silica and largely crystalline hafnia", "design": {"dopant": "Sr", "codopant": "Ca", "share": 25}, "added_cations_1e14_per_cm2": {"Ca": 1.81, "Sr": 5.44}, "method": "Learned potentials made this structure. NEP89 quenched the two films, and PET-MAD relaxed them, and then, with every mass set to 25 u, melted the middle of the stack at 5000 K, held it at 3200 K for 4.5 ps, cooled it to 1400 K in 9 ps and then to 100 K, and relaxed it. r²SCAN at 500 eV (PAW, Γ point, dipole correction) then relaxed it for up to 12 steps, towards 0.12 eV/Å. Atoms tagged 0 stayed where the potentials put them, and those tagged 2 moved as one body. The undoped stacks' and crystalline oxides' values were calculated beforehand in the DFT code, with the same PAW files. A threshold shift is the vacuum step of a blank, which is the same stack with a layer of HfO₂, less this stack's.", "check_against_measurements": "This method missed its check: for six elements, differences between mean shifts were 0.32 V off, where 0.25 was allowed and predicting no change gives 0.44. That supports a large change's direction, and not its size. The other quantities are unchecked. No measured shift was compared for Ca. Measured with Sr alone, in other stacks: the most negative of five caps of unknown dose (Kirsch et al., Applied Physics Letters, 2008), whose shifts were 0.25 to 0.6 V in size (Sivasubramani et al., VLSI Symposium 2007).", "limits": "There is no silicon channel, gate metal or fixed charge, and the layer was put at the interface by hand. The potentials have no explicit long-range electrostatics. PET-MAD's energies favour large dipoles more than r²SCAN's do, so it probably exaggerates differences between layers. The slab's free faces can set its gap. The melt's height is fixed by an assumed volume for each oxide, which the added thickness mostly repeats.", "note": "This is one small glass. Its step scatters from glass to glass by 0.6 to 1.2 V, depending on the layer, so only the mean of many is a prediction. A state's shares are as the DFT code divides it among the atoms, and another division would give other shares.", "zero_of_the_shifts": "The blank only adds HfO₂ to HfO₂, which should shift nothing, yet its vacuum step lies 0.26 ± 0.05 V from that of the stack with no layer, for an unknown cause. So the zero of these shifts is unsure by about that much, and those from the blank were mostly more negative than the measured ones.", "threshold_shift_of_all_cells_V": {"mean": -1.085, "standard_error": 0.088, "cells": 127, "mean_from_the_stack_with_no_layer": -0.816}, "r2SCAN": {"vacuum_step_hafnia_less_silica_eV": -1.198, "slab_gap_eV": 3.481, "highest_filled_state_shares": {"O": 0.93, "Si": 0.04, "Hf": 0.0, "Sr": 0.02, "Ca": 0.0}, "lowest_empty_state_shares": {"O": 0.4, "Si": 0.0, "Hf": 0.6, "Sr": 0.0, "Ca": 0.0}, "threshold_shift_V": -0.624, "largest_force_left_eV_per_angstrom": 0.802, "dopants": {"Ca": {"effective_coordination_number": 4.03, "oxygen_bond_angstrom": 2.245, "share_of_its_oxygens_on_Si": 0.56, "share_of_its_oxygens_on_Hf": 0.44}, "Sr": {"effective_coordination_number": 5.58, "oxygen_bond_angstrom": 2.522, "share_of_its_oxygens_on_Si": 0.62, "share_of_its_oxygens_on_Hf": 0.46}}, "Si_O_Si_bridges": 41, "oxygens_on_one_Si": 14, "O_O_bonds": 0}, "structure_from_the_learned_potentials": {"cell_angstrom": [10.5, 10.5, 29.0], "elements": "O O Si O O O O O O Si Si Si Si O O Si O Si O O O Si Si O O Si O O Si O O O O Si O Si Si O O Si O O O O O O O O Si O O O Si O O O O Si Si Si Si O Si Si O O O O O Si O O Hf O O Hf O Hf Hf O O O Hf Hf O O Hf O Hf O Hf O O O Hf O Hf O O O O O Hf O O O O O O O O O O O O O O O O Hf O O Hf Hf O O O Hf O O Hf Hf O O O Hf O O Hf Hf O Hf Hf Hf O Sr Sr Ca O O Sr Sr O O O Sr O Sr O Ca", "tags": "1100100101001000111011101110101010011110011010010110010101100001001110102121212121212111222222121111122122221112111121111112112222112222122121221111111111111111", "positions_angstrom": [[4.436, 5.122, 13.159], [4.194, 8.382, 9.906], [0.344, 5.976, 6.203], [9.718, 9.804, 5.392], [6.959, 3.199, 9.897], [4.152, 6.838, 7.89], [7.251, 0.693, 5.276], [2.09, 6.945, 11.115], [0.529, 8.757, 7.51], [7.574, 10.379, 13.664], [0.458, 9.596, 8.882], [3.5, 6.407, 6.463], [8.239, 5.38, 16.239], [6.832, 5.11, 6.753], [0.654, 3.058, 7.935], [5.507, 4.121, 6.622], [6.856, 10.114, 9.82], [2.751, 8.44, 10.759], [9.943, 7.117, 11.969], [6.113, 8.684, 7.896], [5.452, 5.29, 10.509], [6.157, 4.446, 9.296], [0.818, 6.275, 11.996], [4.323, 5.068, 6.006], [2.59, 1.934, 9.581], [3.506, 1.915, 10.934], [9.59, 2.057, 16.41], [5.189, 3.599, 8.13], [1.03, 2.04, 9.151], [5.562, 2.706, 5.75], [1.225, 6.117, 13.575], [8.28, 10.356, 7.479], [7.623, 1.436, 11.45], [6.818, 10.139, 8.162], [4.544, 0.043, 5.36], [4.978, 4.454, 11.849], [8.161, 2.313, 15.626], [6.239, 10.284, 12.58], [9.694, 9.309, 9.766], [5.759, 1.071, 5.913], [3.595, 9.379, 7.51], [7.014, 6.392, 16.129], [8.847, 3.779, 11.752], [9.48, 6.137, 7.133], [7.463, 5.507, 9.014], [8.721, 3.647, 7.483], [3.735, 7.748, 5.501], [1.764, 9.296, 9.816], [0.486, 8.895, 5.876], [0.203, 2.328, 10.536], [2.93, 9.104, 12.183], [1.92, 6.02, 6.681], [4.563, 8.34, 8.314], [0.37, 2.803, 13.166], [1.916, 9.595, 5.431], [0.681, 4.794, 11.315], [0.292, 7.362, 5.307], [6.33, 0.5, 11.105], [7.489, 3.03, 11.415], [8.717, 0.44, 6.008], [3.476, 9.358, 5.882], [0.119, 4.393, 5.724], [10.071, 3.192, 6.718], [10.454, 3.422, 11.76], [9.642, 1.796, 6.006], [0.574, 0.648, 8.506], [4.935, 1.142, 10.65], [3.887, 3.462, 11.208], [6.26, 3.523, 12.369], [8.234, 5.179, 7.62], [8.797, 9.734, 12.828], [5.866, 0.78, 7.509], [6.622, 5.802, 22.197], [10.071, 5.577, 20.016], [4.874, 6.916, 21.906], [6.615, 6.856, 18.222], [6.621, 4.429, 23.67], [4.993, 4.259, 19.56], [1.375, 3.139, 23.298], [6.649, 8.281, 19.816], [3.124, 4.43, 23.668], [6.532, 0.275, 20.095], [8.374, 8.389, 23.293], [3.096, 1.691, 17.454], [1.376, 9.644, 21.711], [10.248, 0.303, 20.016], [8.342, 4.286, 19.699], [1.066, 5.333, 17.915], [3.122, 5.802, 22.195], [3.123, 9.679, 23.669], [10.124, 0.556, 22.193], [10.123, 4.432, 23.67], [3.124, 1.989, 23.724], [6.624, 7.239, 23.722], [1.51, 9.422, 19.571], [1.375, 4.393, 21.714], [10.181, 6.87, 18.177], [4.565, 2.612, 18.515], [8.313, 5.167, 17.9], [9.688, 6.113, 16.054], [5.164, 8.11, 17.827], [8.372, 4.394, 21.715], [8.374, 3.138, 23.297], [10.242, 8.274, 19.731], [10.124, 1.99, 23.722], [3.123, 7.238, 23.72], [4.874, 1.667, 21.907], [10.124, 7.242, 23.721], [1.399, 0.179, 17.775], [3.109, 0.22, 20.065], [8.422, 7.922, 18.021], [8.372, 9.643, 21.709], [7.914, 1.432, 14.26], [8.345, 0.431, 18.27], [1.585, 2.54, 18.562], [0.71, 9.495, 14.616], [8.373, 6.918, 21.906], [3.32, 0.412, 15.82], [6.681, 5.598, 20.061], [6.417, 1.436, 18.415], [4.909, 0.173, 17.95], [6.803, 3.037, 19.595], [10.228, 1.409, 18.271], [6.623, 0.553, 22.197], [9.83, 3.018, 19.408], [6.862, 2.075, 16.56], [10.123, 9.682, 23.663], [1.375, 8.389, 23.294], [4.873, 9.64, 21.712], [1.375, 1.67, 21.906], [8.4, 9.344, 19.591], [1.223, 4.236, 19.536], [4.874, 4.391, 21.712], [6.624, 1.989, 23.723], [6.624, 9.68, 23.668], [4.874, 8.386, 23.296], [3.094, 5.022, 19.918], [8.373, 1.67, 21.906], [3.123, 0.553, 22.198], [1.917, 9.437, 16.06], [1.373, 6.919, 21.905], [4.814, 9.345, 19.554], [10.122, 5.804, 22.198], [4.874, 3.138, 23.295], [3.319, 8.119, 15.678], [0.698, 4.139, 15.174], [4.011, 2.423, 14.117], [5.226, 9.398, 15.996], [1.094, 8.128, 17.516], [5.192, 5.381, 18.009], [0.761, 0.176, 12.445], [3.398, 7.181, 13.505], [3.092, 8.207, 19.538], [2.807, 3.039, 16.088], [8.251, 3.977, 15.379], [3.181, 6.613, 17.627], [7.146, 9.448, 14.889], [9.49, 7.884, 14.33], [2.842, 1.407, 12.28], [8.398, 8.326, 10.983]]}, "structure_after_r2SCAN": {"cell_angstrom": [10.5, 10.5, 29.0], "elements": "O O Si O O O O O O Si Si Si Si O O Si O Si O O O Si Si O O Si O O Si O O O O Si O Si Si O O Si O O O O O O O O Si O O O Si O O O O Si Si Si Si O Si Si O O O O O Si O O Hf O O Hf O Hf Hf O O O Hf Hf O O Hf O Hf O Hf O O O Hf O Hf O O O O O Hf O O O O O O O O O O O O O O O O Hf O O Hf Hf O O O Hf O O Hf Hf O O O Hf O O Hf Hf O Hf Hf Hf O Sr Sr Ca O O Sr Sr O O O Sr O Sr O Ca", "tags": "1100100101001000111011101110101010011110011010010110010101100001001110102121212121212111222222121111122122221112111121111112112222112222122121221111111111111111", "positions_angstrom": [[4.6, 5.106, 13.132], [4.19, 8.35, 9.901], [0.344, 5.976, 6.203], [9.718, 9.804, 5.392], [7.164, 3.204, 9.85], [4.152, 6.838, 7.89], [7.251, 0.693, 5.276], [1.991, 6.883, 11.029], [0.529, 8.757, 7.51], [7.401, 10.217, 13.535], [0.458, 9.596, 8.882], [3.5, 6.407, 6.463], [8.123, 5.114, 16.035], [6.832, 5.11, 6.753], [0.654, 3.058, 7.935], [5.507, 4.121, 6.622], [6.837, 10.046, 9.804], [2.743, 8.361, 10.744], [9.84, 6.981, 11.814], [6.113, 8.684, 7.896], [5.332, 4.998, 10.498], [6.193, 4.355, 9.296], [0.721, 6.146, 11.862], [4.323, 5.068, 6.006], [2.679, 2.136, 9.375], [3.48, 1.794, 10.752], [9.554, 1.8, 16.253], [5.189, 3.599, 8.13], [1.08, 2.041, 9.106], [5.562, 2.706, 5.75], [1.084, 5.883, 13.43], [8.28, 10.356, 7.479], [7.673, 1.324, 11.338], [6.818, 10.139, 8.162], [4.544, 0.043, 5.36], [5.024, 4.224, 11.931], [8.132, 2.066, 15.477], [6.056, 10.383, 12.52], [9.721, 9.342, 9.826], [5.759, 1.071, 5.913], [3.595, 9.379, 7.51], [6.892, 6.111, 15.894], [8.994, 3.543, 11.89], [9.48, 6.137, 7.133], [7.427, 5.518, 9.012], [8.721, 3.647, 7.483], [3.735, 7.748, 5.501], [1.757, 9.24, 9.809], [0.486, 8.895, 5.876], [0.256, 2.204, 10.502], [2.948, 8.915, 12.206], [1.92, 6.02, 6.681], [4.563, 8.34, 8.314], [0.718, 2.701, 13.089], [1.916, 9.595, 5.431], [0.675, 4.676, 11.142], [0.292, 7.362, 5.307], [6.307, 0.499, 11.038], [7.621, 2.924, 11.386], [8.717, 0.44, 6.008], [3.476, 9.358, 5.882], [0.119, 4.393, 5.724], [10.071, 3.192, 6.718], [10.612, 3.286, 11.73], [9.642, 1.796, 6.006], [0.574, 0.648, 8.506], [4.967, 1.172, 10.456], [3.859, 3.133, 11.588], [6.388, 3.4, 12.318], [8.234, 5.179, 7.62], [8.486, 9.45, 12.617], [5.866, 0.78, 7.509], [6.486, 5.389, 21.978], [9.924, 5.224, 19.809], [4.737, 6.503, 21.687], [6.459, 6.529, 18.005], [6.484, 4.016, 23.45], [4.862, 3.91, 19.329], [1.238, 2.726, 23.078], [6.493, 7.916, 19.602], [2.988, 4.017, 23.449], [6.405, -0.092, 19.859], [8.237, 7.976, 23.074], [2.935, 1.344, 17.305], [1.239, 9.231, 21.491], [10.101, -0.07, 19.818], [8.19, 3.943, 19.476], [0.915, 4.987, 17.701], [2.985, 5.389, 21.975], [2.986, 9.266, 23.45], [9.987, 0.143, 21.974], [9.986, 4.019, 23.451], [2.987, 1.576, 23.505], [6.487, 6.826, 23.503], [1.354, 9.048, 19.355], [1.238, 3.98, 21.494], [10.027, 6.537, 18.013], [4.447, 2.272, 18.295], [8.179, 4.86, 17.682], [9.548, 5.9, 15.884], [5.016, 7.781, 17.59], [8.235, 3.981, 21.495], [8.237, 2.725, 23.078], [10.082, 7.908, 19.568], [9.987, 1.578, 23.502], [2.986, 6.825, 23.5], [4.737, 1.254, 21.687], [9.987, 6.828, 23.502], [1.219, -0.162, 17.587], [2.972, -0.142, 19.826], [8.282, 7.599, 17.822], [8.235, 9.23, 21.49], [7.965, 1.181, 14.116], [8.227, 0.083, 18.053], [1.463, 2.158, 18.478], [0.44, 9.19, 14.42], [8.236, 6.505, 21.686], [3.055, 0.085, 15.63], [6.545, 5.244, 19.842], [6.297, 1.105, 18.184], [4.779, -0.153, 17.709], [6.673, 2.684, 19.377], [10.095, 1.077, 18.104], [6.486, 0.14, 21.977], [9.684, 2.688, 19.2], [6.843, 1.837, 16.413], [9.986, 9.269, 23.444], [1.238, 7.976, 23.074], [4.736, 9.227, 21.493], [1.238, 1.257, 21.687], [8.246, 9.004, 19.372], [1.08, 3.894, 19.328], [4.738, 3.978, 21.492], [6.487, 1.576, 23.503], [6.487, 9.267, 23.449], [4.737, 7.973, 23.076], [2.96, 4.668, 19.7], [8.236, 1.256, 21.686], [2.986, 0.14, 21.978], [1.661, 9.108, 15.864], [1.236, 6.506, 21.685], [4.67, 9.003, 19.32], [9.986, 5.391, 21.978], [4.738, 2.725, 23.076], [3.084, 7.818, 15.549], [0.577, 4.024, 15.149], [3.141, 1.92, 13.837], [4.981, 9.112, 15.77], [0.944, 7.804, 17.382], [5.059, 5.042, 17.79], [0.471, -0.225, 12.122], [3.248, 6.904, 13.403], [2.958, 7.851, 19.334], [2.572, 2.738, 16.028], [8.239, 3.717, 15.184], [3.04, 6.273, 17.43], [6.962, 9.277, 14.75], [9.095, 7.679, 14.208], [2.564, 0.988, 11.717], [8.305, 8.119, 10.743]]}, "run_times": ["melt and quench of 2 cells with the learned potential PET-MAD, 64 runs (160 atoms): 2,532 to 5,174 s each on 4 vCPUs (AMD EPYC, Intel Xeon).", "r²SCAN relaxation, 127 runs (160 atoms): 103 to 1,049 s each on 16 vCPUs (AMD EPYC, Intel Xeon).", "HSE06 single point, 4 runs (160 atoms): 415 to 643 s each on 16 vCPUs (AMD EPYC)."]}